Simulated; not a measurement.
{"material": "Al0.67Sc0.33N with B on 16.7% of the cation sites, as a (0001) film at +1% biaxial strain", "series": ["Wurtzites with 8 B on cation sites, in a cell of 48 formula units, as a film at +1% strain: the host changes", "Al0.67Sc0.33N with n B on cation sites, in a cell of 48 formula units, as a film at +1% strain: the number n changes", "Al0.67Sc0.33N with 8 B on cation sites, in a cell of 48 formula units, as a film: the strain changes", "Al0.67Sc0.33N with 8 X on cation sites, in a cell of 48 formula units, as a film at +1% strain: the element X changes"], "method": "Plane-wave PAW DFT in our DFT code, with static nuclei, in a neutral periodic cell of 48 formula units, Al24Sc16B8N48. Structures were searched with the learned potential PET-MAD, which also proposed the steps, and relaxed on r²SCAN+rVV10's forces at the k-point (¼, ¼, ¼). Values in r²SCAN, PBEsol and LDA are each relaxed again in that functional, on its own lattice, and HSE06's are single points on the r²SCAN+rVV10 structures. Energies, gaps and charges are taken on four k-points that include Γ, after a search for lower electronic states, which also tries spin in the main method, and in the others if the gap is narrow. A gap is between the last filled and the first empty level there, a defect's included. The smooth cutoff is centred at 570 eV, or 510 eV in HSE06. The film is a bulk cell with no surfaces, whose plane is held at this strain from the same composition's stress-free wurtzite phase (positive is tensile). Its height is free. The cations are in one fixed quasi-random arrangement. Coordinations are Hoppe's effective ones, with their weighted bond lengths. The dopants' and vacancies' sites aren't searched again in the reversed state, so it can differ in energy. Uniform reversal is a climbing elastic band on which the columns of atoms along c are held in step. The atoms are otherwise free. A barrier is its top over the starting state. That top wasn't tested for a second unstable direction, so a lower way may lie beside it. The polarisation is half the charge that a reversal moves along c, by Berry phases. Those phases, and the images' and the reversed state's energies, are at (¼, ¼, ¼). The steepest slope is the field along c at which the band's own path would run downhill throughout. Nothing is relaxed in a field, so it only estimates the intrinsic coercive field. Real films switch by nuclei and moving walls, at lower fields. The free path holds no atoms, and its barrier depends on the cell's size. It was searched with PET-MAD, on which its way between the saddles rests. The other methods have only the saddle that is highest in the main one.", "known_errors": ["The checks against measurements give mean differences, for r²SCAN+rVV10 unless another method is named. Our marks were set beforehand. A value's is in brackets, and changes between compositions or stresses have to be within 50% of their size, with 80% going the right way.", "The polarisation, against the remanent one of AlScN, AlBN, AlYN, AlGdN, GaScN and ZnMgO films: 7% off on 15 values (mark 10%); the changes are 37% off; 6 of 6 go the right way. This met our marks.", "The steepest slope of a uniform reversal's energy against its polarisation, in stress-free cells, against alloy films' coercive fields: 4.0 times as large on 9 values (mark 50%). This missed our marks. In clamped AlScN it's 6 times. Films switch by nuclei and moving walls.", "That slope's relative changes, against those of coercive fields: the changes are 39% off; 12 of 14 go the right way. This met our marks.", "Barriers have no measured values. Other dopants weren't checked, nor the effects of vacancies.", "VASP's r²SCAN+rVV10 differs by 1% on 6 barriers (of 228 meV per formula unit on average).", "In undoped crystals, on 24 barriers (of 409 meV per formula unit on average), the differences from the RPA are 3% for r²SCAN+rVV10, 4% for r²SCAN, 8% for PBEsol, 4% for LDA and 2% for HSE06.", "The free path is searched twice, the second time harder, and the lower sound one is kept. ", "Our DFT code warns that the Berry phases' mesh is coarse, but 2×2×4 k-points changed 7 polarisations by 0.2% at most.", "Another quasi-random arrangement of the dopants changed 12 uniform barriers by 4% on average, and 19 meV per formula unit at most."], "doubts": ["Some of these results are doubtful; see the notes after them."], "starting_state": {"r²SCAN+rVV10": {"a_A": 3.25, "c_A": 4.812, "c_over_a": 1.48, "mean_u": 0.41, "least_and_most_buckling_of_a_column_A": [-0.12, 0.78], "volume_per_cation_site_A3": 22.01, "by_element": {"Al": {"coordination": 3.9, "bond_A": 1.899, "bader_charge_e": 2.49}, "Sc": {"coordination": 4.2, "bond_A": 2.104, "bader_charge_e": 1.9}, "B": {"coordination": 2.9, "bond_A": 1.504, "bader_charge_e": 2.25}, "N": {"coordination": 2.7, "bond_A": 1.765, "bader_charge_e": -2.25}}, "mean_stress_in_the_plane_GPa": 1.1}, "gap_eV": {"r²SCAN+rVV10": 2.35, "HSE06": 3.2}}, "uniform_reversal": {"by the layered hexagonal structure": {"motion": "Each buckled layer flattens, and buckles the other way.", "barrier_meV_per_formula_unit": {"r²SCAN+rVV10": 220.9, "r²SCAN": 229.1, "PBEsol": 181.5, "LDA": 178.7, "HSE06": 227.2}, "polarisation_uC_per_cm2": {"r²SCAN+rVV10": 94.1, "r²SCAN": 95.3, "PBEsol": 91.3, "LDA": 90.4}, "steepest_slope_as_a_field_there_and_back_MV_per_cm": {"r²SCAN+rVV10": [33.5, 22.9], "r²SCAN": [37.4, 24.6], "PBEsol": [24.6, 19.7]}, "reversed_state's_energy_meV_per_formula_unit": {"r²SCAN+rVV10": 62.0, "r²SCAN": 61.3, "PBEsol": 55.7, "LDA": 55.0}, "no_field": "In LDA the band takes another way, or is too irregular for one.", "r²SCAN+rVV10": {"anions'_mean_travel_against_the_cations_A": 0.856, "effective_charge_of_an_anion_over_that_travel_e": -3.02, "images": {"charge_switched_uC_per_cm2": [0.0, 3.3, 7.0, 16.8, 32.1, 61.1, 99.3, 135.6, 167.4, 181.9, 184.4, 185.8, 188.3], "energy_meV_per_formula_unit": [0.0, 8.0, 16.1, 60.1, 113.0, 185.0, 220.6, 187.8, 113.8, 85.9, 80.2, 73.5, 62.0], "largest_force_left_eV_per_A": 0.08}}, "top": {"r²SCAN+rVV10": {"a_A": 3.25, "c_A": 4.521, "c_over_a": 1.391, "mean_u": 0.5042, "least_and_most_buckling_of_a_column_A": [-0.42, 0.37], "volume_per_cation_site_A3": 20.68, "by_element": {"Al": {"coordination": 3.7, "bond_A": 1.894, "bader_charge_e": 2.51}, "Sc": {"coordination": 4.4, "bond_A": 2.077, "bader_charge_e": 1.86}, "B": {"coordination": 2.7, "bond_A": 1.496, "bader_charge_e": 2.2}, "N": {"coordination": 2.8, "bond_A": 1.772, "bader_charge_e": -2.24}}, "mean_stress_in_the_plane_GPa": -8.9}, "gap_eV": {"r²SCAN+rVV10": 1.75, "HSE06": 2.55}}}}, "lowest_free_path_found": {"search": "PET-MAD relaxed 10 paths, towards 1 reversed state. The one that was kept, by its r²SCAN+rVV10 top, began as the route by the layered hexagonal structure, taken by single columns. It has 20 high summits in PET-MAD, of which r²SCAN+rVV10 refined 1.", "barrier_meV_per_formula_unit": {"r²SCAN+rVV10": 75.0, "r²SCAN": 75.7, "HSE06": 78.1}, "r²SCAN+rVV10": {"barrier_eV_per_cell": 3.6, "barrier_over_the_lowest_uniform_one": 0.34, "columns_at_the_top": {"under a fifth of the way": 0, "on their way": 0, "over four fifths of the way": 24}}, "top": {"r²SCAN+rVV10": {"a_A": 3.25, "c_A": 4.828, "c_over_a": 1.485, "mean_u": 0.5866, "least_and_most_buckling_of_a_column_A": [-0.75, 0.11], "volume_per_cation_site_A3": 22.09, "by_element": {"Al": {"coordination": 3.9, "bond_A": 1.907, "bader_charge_e": 2.49}, "Sc": {"coordination": 4.1, "bond_A": 2.094, "bader_charge_e": 1.88}, "B": {"coordination": 2.9, "bond_A": 1.51, "bader_charge_e": 2.24}, "N": {"coordination": 2.8, "bond_A": 1.784, "bader_charge_e": -2.25}}, "mean_stress_in_the_plane_GPa": 2.4}, "gap_eV": {"r²SCAN+rVV10": 2.05, "HSE06": 2.85}}}, "changes": {"from": "Al0.67Sc0.33N with B on 16.7% of the cation sites, as a (0001) film at 0% biaxial strain", "the barrier to uniform reversal by the layered hexagonal structure, in meV per formula unit": {"r²SCAN+rVV10": -9.1, "r²SCAN": -6.3, "PBEsol": -19.4, "LDA": -21.6, "HSE06": -6.0, "methods_agree_on_the_sign": "yes"}, "the barrier on the lowest free path found, in meV per formula unit": {"r²SCAN+rVV10": 9.7, "r²SCAN": 15.8, "HSE06": 15.4, "methods_agree_on_the_sign": "yes among these, but there is no value in PBEsol and LDA"}, "the polarisation that reverses by the layered hexagonal structure, in μC/cm²": {"r²SCAN+rVV10": -8.0, "r²SCAN": -7.7, "PBEsol": -7.7, "LDA": -8.6, "methods_agree_on_the_sign": "yes"}}, "r²SCAN+rVV10_structure_at_the_top_by_the_layered_hexagonal_structure": {"cell_A": [[9.751, 0.0, 0.0], [0.0, 11.259, 0.0], [0.0, 0.0, 9.041]], "fractional_positions": {"Al": "0.0016 0.0141 0.9645; 0.1623 0.2607 0.9833; 0.9996 0.1633 0.2128; 0.9970 0.0186 0.4824; 0.9878 0.1856 0.7357; 0.1583 0.9211 0.2238; 0.9919 0.4959 0.4878; 0.9839 0.6625 0.7157; 0.1587 0.9217 0.7210; 0.3236 0.1644 0.2207; 0.5057 0.4103 0.2378; 0.4965 0.2446 0.4754; 0.3454 0.5033 0.9645; 0.5118 0.7356 0.9896; 0.5131 0.9200 0.2240; 0.5288 0.7576 0.4723; 0.5225 0.9152 0.7240; 0.8226 0.2512 0.9957; 0.6654 0.1570 0.2334; 0.8386 0.2478 0.4562; 0.6685 0.1640 0.7189; 0.8430 0.9145 0.2530; 0.6896 0.4895 0.4948; 0.8321 0.9183 0.6976", "Sc": "0.1676 0.4215 0.2373; 0.0103 0.4785 0.9284; 0.1594 0.7522 0.9735; 0.1411 0.7504 0.4715; 0.3429 0.9935 0.9715; 0.4977 0.2575 0.9795; 0.3411 0.9978 0.4767; 0.3119 0.1762 0.7261; 0.5269 0.4232 0.7278; 0.3347 0.6709 0.2336; 0.3369 0.4946 0.4999; 0.3444 0.6825 0.7250; 0.6837 0.9958 0.9784; 0.8474 0.4246 0.2134; 0.8399 0.7481 0.9809; 0.6872 0.6639 0.2259", "B": "0.1553 0.2464 0.4681; 0.1217 0.3934 0.6679; 0.0036 0.6754 0.1923; 0.6786 0.0033 0.4743; 0.7873 0.3930 0.7702; 0.6605 0.4986 0.0096; 0.8213 0.6882 0.4791; 0.6794 0.6999 0.7746", "N": "0.0000 0.0055 0.2371; 0.1604 0.2406 0.2081; 0.0185 0.1837 0.4825; 0.1510 0.3825 0.4895; 0.9984 0.0160 0.7173; 0.1372 0.2857 0.7527; 0.9914 0.1787 0.9728; 0.1907 0.4205 0.9985; 0.0105 0.5447 0.2451; 0.1388 0.7526 0.2219; 0.9525 0.6631 0.5130; 0.1520 0.9250 0.4768; 0.0414 0.4996 0.6946; 0.1411 0.7576 0.7251; 0.0013 0.6452 0.9884; 0.1571 0.9301 0.9749; 0.3383 0.9960 0.2292; 0.4948 0.2418 0.2422; 0.2986 0.1850 0.4794; 0.5238 0.4089 0.4823; 0.3412 0.9826 0.7209; 0.5032 0.2408 0.7213; 0.3176 0.1699 0.9712; 0.5222 0.4371 0.9862; 0.3503 0.4961 0.2474; 0.5149 0.7598 0.2371; 0.3475 0.6895 0.4826; 0.5469 0.9266 0.4822; 0.3463 0.5067 0.7240; 0.5487 0.7451 0.7265; 0.3447 0.6665 0.9806; 0.5135 0.8938 0.9754; 0.6772 0.9951 0.2188; 0.8327 0.2381 0.2271; 0.6679 0.1456 0.4738; 0.8421 0.4078 0.4537; 0.6776 0.0044 0.7408; 0.8201 0.2689 0.7310; 0.6677 0.1713 0.9862; 0.7997 0.4172 0.9707; 0.6630 0.4906 0.2129; 0.8714 0.7490 0.2207; 0.6870 0.6590 0.4644; 0.8195 0.9469 0.4804; 0.7191 0.4888 0.7097; 0.8126 0.7478 0.7448; 0.6642 0.6365 0.9709; 0.8610 0.9188 0.9775"}}, "notes_on_the_results": {"doubts": ["The structure found as the free path's top lies no higher than an end of its path in PBEsol (47.1 meV per formula unit) and LDA (45.0 meV per formula unit), so it's no top there, and isn't given as a barrier."]}, "run_times": ["one route's r²SCAN+rVV10 relaxations and elastic bands in our DFT code, with starts and steps from PET-MAD (96 atoms): 747 s on 8 vCPUs (AMD EPYC).", "a search for paths with PET-MAD, and its r²SCAN+rVV10 saddles in our DFT code, 2 runs (96 atoms): 5,853 to 10,942 s each on 8 vCPUs (Intel Xeon).", "r²SCAN+rVV10 single points in our DFT code, with a search for lower electronic states and Bader charges (96 atoms): 744 s on 8 vCPUs (Intel Xeon).", "the phases, bands and saddle relaxed again in r²SCAN, in our DFT code, with steps from PET-MAD (96 atoms): 564 s on 8 vCPUs (AMD EPYC).", "r²SCAN single points in our DFT code, with a search for lower electronic states (96 atoms): 226 s on 8 vCPUs (Intel Xeon).", "the phases, bands and saddle relaxed again in PBEsol, in our DFT code, with steps from PET-MAD (96 atoms): 750 s on 8 vCPUs (AMD EPYC).", "PBEsol single points in our DFT code, with a search for lower electronic states (96 atoms): 72 s on 8 vCPUs (Intel Xeon).", "the phases, bands and saddle relaxed again in LDA, in our DFT code, with steps from PET-MAD (96 atoms): 729 s on 8 vCPUs (AMD EPYC).", "LDA single points in our DFT code, with a search for lower electronic states (96 atoms): 66 s on 8 vCPUs (Intel Xeon).", "HSE06 single points in our DFT code, with a search for lower electronic states (96 atoms): 28 s on one H100.", "r²SCAN+rVV10 single points in our DFT code, with a search for lower electronic states and Berry phases (96 atoms): 1,243 s on 8 vCPUs (Intel Xeon).", "r²SCAN single points in our DFT code, with a search for lower electronic states and Berry phases (96 atoms): 376 s on 8 vCPUs (AMD EPYC).", "PBEsol single points in our DFT code, with a search for lower electronic states and Berry phases (96 atoms): 126 s on 8 vCPUs (Intel Xeon).", "LDA single points in our DFT code, with a search for lower electronic states and Berry phases (96 atoms): 106 s on 8 vCPUs (Intel Xeon)."]}